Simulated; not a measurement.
{"formula": "Mn3Ir", "space_group": "Pm-3m", "property": "vacancy", "of": {"defect": "Mn vacancy", "charge": 0}, "method": {"name": "r²SCAN supercell, relaxed in a fixed cell", "program": "dft", "known_error": "In 25 pure metals the vacancy's energy was 0.3 eV from the measured one on average and up to 1.1 eV off; no alloy or metallic compound was checked, and of magnetic compounds only two oxides, whose O vacancies were 0.3 and 0.9 eV too high."}, "notes": ["It is in a ferrimagnetic supercell of 64 atoms that repeats every 10.7 Å.", "In the compound the chemical potential of Mn is at most its element's, and wherever it is lower, the vacancy costs less by as much.", "The values leave out spin–orbit coupling.", "The remaining notes are on the crystal's structure and ground state.", "r²SCAN can give a metal moments that are too large, or that the real one lacks, and can choose the wrong order.", "r²SCAN's large moments on Mn made several metals' volumes over 5% too large in our tests."], "caution": "The crystal's structure or ground state is in some doubt; see the notes after the results.", "structure": {"cell": {"a": 3.817}, "sites": [["Mn", "3c", 0, 0.5, 0.5], ["Ir", "1a", 0, 0, 0]], "relaxed_in": "r²SCAN", "starting_structure": "a calculated one from the Alexandria database"}, "values": {"formation_energy_with_its_atom_put_in_its_element_eV": 2.06, "the_same_with_no_atom_moved_eV": 2.23, "element_as": "antiferromagnetic δ-Mn (space group Im-3m, lower in r²SCAN than its usual form)", "change_of_net_moment_muB": -3.5}, "ground_state": {"method": "r²SCAN", "program": "dft", "energy_above_hull_meV_per_atom": 0, "magnetic_order": "ferrimagnetic"}, "notes_on_the_results": {"notes": ["A magnetic order or a slight distortion makes its Mn atoms unlike, and this is the cheapest that was calculated.", "Relaxing moves the nearest atoms: 8 Mn by 0.08 Å inwards on average; 4 Ir by 0.04 Å outwards on average.", "A learned potential (PET-OMat) gave DFT its first guesses, and found no other low minimum by pushing the atoms around this vacancy. Also relaxed: another Mn, 0.38 eV higher (its largest move is Mn's 0.11 Å).", "The remaining notes are on the crystal's structure and ground state.", "A non-collinear magnetic order, of which none was calculated, is likely to be lower.", "In its magnetic order, a distortion strains the crystal by up to 2.3%, which is averaged out in the structure that is given."]}, "run_times": {"this_property": ["The learned potential PET-OMat, relaxations of a supercell with a vacancy (63 atoms, 2 defect positions): 30 s on 16 vCPUs (Intel Xeon).", "r²SCAN relaxation in a fixed cell, 3 runs (16 k-points, spin-polarised): from 6.2 min (63 atoms, 4 steps) to 9.5 min (63 atoms, 5 steps) on 16 vCPUs (AMD EPYC), summing to 24 min.", "r²SCAN single point, 2 runs (4 atoms, spin-polarised): 8 s (256 k-points) and 45 s (3,072 k-points) on 4 vCPUs (AMD EPYC).", "r²SCAN single point, 2 runs (63 atoms, 16 k-points, spin-polarised): 2.0 to 2.2 min each on 16 vCPUs.", "r²SCAN single point (63 atoms, 192 k-points, spin-polarised): 12 min on 32 vCPUs (AMD EPYC).", "Together these used 14 vCPU-hours.", "Its runs, timed or not, include those on the perfect crystal, but not any shared ones behind its element's energy."]}}